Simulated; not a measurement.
{"formula": "Cu(NO3)2", "space_group": "Pmn2_1", "property": "spontaneous polarisation and its reversal", "method": {"name": "r²SCAN, with a search for a non-polar structure from which the Berry phase could be followed, at 0 K", "program": "The DFT code, with our own scripts for that search", "known_error": "The search can miss a real ferroelectric, as in our tests it did NaNO₂, which reverses by turning its groups."}, "notes": ["The remaining notes are on the crystal's structure and ground state.", "r²SCAN can choose the wrong magnetic order, or give one to a crystal that really has none."], "caution": "The crystal's structure or ground state is in some doubt; see the notes after the results.", "structure": {"cell": {"a": 11.124, "b": 5.077, "c": 8.361}, "sites": [["Cu", "4b", 0.249, 0.2259, 0], ["N", "2a", 0, 0.2296, 0.0412], ["N", "2a", 0, 0.7812, 0.4735], ["N", "4b", 0.2105, 0.23, 0.67], ["O", "2a", 0, 0.0483, 0.9463], ["O", "2a", 0, 0.6658, 0.6002], ["O", "4b", 0.0962, 0.332, 0.0951], ["O", "4b", 0.096, 0.8489, 0.401], ["O", "4b", 0.2015, 0.3799, 0.7896], ["O", "4b", 0.2118, 0.3202, 0.5339], ["O", "4b", 0.2182, 0.9838, 0.6949]], "relaxed_in": "r²SCAN", "starting_structure": "a calculated one from the Materials Project"}, "values": {"spontaneous_polarisation_μC_per_cm2": null, "switching_barrier_upper_bound_meV_per_atom": null, "polar_well_depth_upper_bound_meV_per_atom": null, "ideal_switching_field_upper_bound_MV_per_cm": null}, "ground_state": {"method": "r²SCAN", "program": "dft", "energy_above_hull_meV_per_atom": 0, "magnetic_order": "antiferromagnetic"}, "notes_on_the_results": {"notes": ["No polarisation is given. It would be the change from a non-polar structure that lies halfway between the crystal and a copy with its whole polarisation reversed. No such structure was found in the crystal's own cell that the atoms could reach by moving directly, without colliding. A non-polar structure that leads to no such copy may still lie nearby. Each atom is taken straight to a nearby place of its kind in the reversed copy, so routes on which a group turns far, and most on which layers slide, aren't tried. Nor are those in which spins turn over, or electrons hop between atoms.", "The remaining notes are on the crystal's structure and ground state.", "Without a U, the gap in r²SCAN of a compound with moments on an open d shell can be several times too narrow."]}}